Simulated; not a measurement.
{"formula": "Ti2GeO6", "space_group": "Ibam", "property": "refractive index and optical absorption", "method": {"name": "r²SCAN by independent particles, moved to HSE06's gap, without excitons, local fields, phonons or spin–orbit coupling", "program": "dft", "known_error": "In our tests on 54 crystals with direct gaps over 1.2 eV, it missed the refractive index measured below the gap by 3% on average, while Abbe numbers were about a quarter too high, and absorption near the edge was often only half the measured."}, "notes": ["The onsets share the error of HSE06's gap. In our tests on 35 oxides of early transition metals to which it gave over 4 eV, HSE06's gap was always wider than the measured one, mostly an edge of absorption, by 1.0 eV on average.", "Coordinates of k are in the reciprocal axes of the conventional cell.", "The remaining notes are on the crystal's structure and ground state.", "In a wide-gap oxide of Ti, V, Nb, Ta, Mo or W, the gap in r²SCAN is typically 0 to 15% below the measured edge of absorption, by our tests."], "structure": {"cell": {"a": 5.346, "b": 11.778, "c": 9.852}, "sites": [["Ti", "8j", 0.2305, 0.335, 0], ["Ge", "4a", 0, 0, 0.25], ["O", "8j", 0.0996, 0.7023, 0], ["O", "16k", 0.1903, 0.0852, 0.3502]], "relaxed_in": "r²SCAN", "starting_structure": "a calculated one from the Alexandria database"}, "values": {"refractive_index_at_long_wavelengths": 1.74, "electronic_permittivity": 3.04, "refractive_index_at_589_nm": 1.78, "refractive_index_at_589_nm_by_polarisation": {"along a": 1.79, "along b": 1.79, "along c": 1.76}, "birefringence_at_long_wavelengths": 0.023, "birefringence_at_589_nm": 0.025, "abbe_number": 32, "onset_of_direct_absorption_at_1_per_μm_eV": 5.84, "onset_above_band_gap_eV": 0.17, "onset_of_direct_absorption_at_10_per_μm_eV": 5.91, "direct_absorption_at_589_nm_per_μm": 0, "efficiency_of_an_ideal_solar_cell_0.5_μm_thick_by_direct_absorption_percent": 0.0}, "ground_state": {"method": "r²SCAN", "program": "dft", "energy_above_hull_meV_per_atom": 119, "magnetic_order": "none"}, "notes_on_the_results": {"notes": ["Every transition is moved up by 1.24 eV, which makes the least direct gap 5.68 eV, as in HSE06. That is also its band gap, to within 0.02 eV.", "The transition across r²SCAN's least direct gap, at the zone-boundary point k = (0, 1, 0), is forbidden or nearly so: its Kane energy 2|p|²/m is under 0.01 eV. The first transition at that point whose mean Kane energy is 1 eV or more lies 0.24 eV higher.", "The polarisations' onsets lie close together: their spread, from where one reaches 1 per μm to where all do, is 0.05 eV.", "Up to 13 eV, the mean ε₂, smoothed, has peaks of 4.8 at 6.3 eV, 3.5 at 7.6 eV, 4.0 at 8.9 eV and 3.8 at 10.0 eV.", "The remaining notes are on the crystal's structure and ground state.", "The crystal's relaxation began in space group C2/c with 18 atoms in the primitive cell, and ended within 0.03 Å of the higher symmetry of space group Ibam."]}, "run_times": {"this_property": ["HSE06 single point with band energies (18 atoms, 18 k-points, bands at 2 k-points): 35 s on 16 vCPUs (AMD EPYC).", "r²SCAN single point with independent-particle optics, 2 runs (18 atoms, 75 k-points): 48 s (1 k-point for the optics, 55 empty bands) and 18 min (83 empty bands) on 4 vCPUs (AMD EPYC).", "Together these used 84 vCPU-minutes."]}}